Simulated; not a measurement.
{"formula": "K2BeS2", "space_group": "Ibam", "property": "refractive index and optical absorption", "method": {"name": "r²SCAN by independent particles, moved to HSE06's gap, without excitons, local fields, phonons or spin–orbit coupling", "program": "dft", "known_error": "In our tests on 54 crystals with direct gaps over 1.2 eV, it missed the refractive index measured below the gap by 3% on average, while Abbe numbers were about a quarter too high, and absorption near the edge was often only half the measured."}, "notes": ["The remaining notes are on the crystal's structure and ground state.", "The gap in r²SCAN is typically 20 to 30% too narrow, by our tests."], "structure": {"cell": {"a": 6.559, "b": 12.436, "c": 5.769}, "sites": [["K", "8j", 0.1683, 0.3538, 0], ["Be", "4a", 0, 0, 0.25], ["S", "8j", 0.1701, 0.0943, 0]], "relaxed_in": "r²SCAN", "starting_structure": "a calculated one, made by putting other elements into a structure from the Materials Project or the Crystallography Open Database and relaxing it with the learned potential PET-OMat"}, "values": {"refractive_index_at_long_wavelengths": 1.91, "electronic_permittivity": 3.65, "refractive_index_at_589_nm": 1.96, "refractive_index_at_589_nm_by_polarisation": {"along a": 1.95, "along b": 1.95, "along c": 2.0}, "birefringence_at_long_wavelengths": 0.048, "birefringence_at_589_nm": 0.052, "abbe_number": 24, "onset_of_direct_absorption_at_1_per_μm_eV": 4.65, "onset_above_band_gap_eV": 0.34, "onset_of_direct_absorption_at_10_per_μm_eV": 5.06, "direct_absorption_at_589_nm_per_μm": 0, "efficiency_of_an_ideal_solar_cell_0.5_μm_thick_by_direct_absorption_percent": 0.0}, "ground_state": {"method": "r²SCAN", "program": "dft", "energy_above_hull_meV_per_atom": 0, "magnetic_order": "none"}, "notes_on_the_results": {"notes": ["Every transition is moved up by 0.48 eV, which makes the least direct gap 4.52 eV, as in HSE06. The band gap in HSE06 is 4.31 eV, and without phonons nothing is absorbed between the two.", "The transition across r²SCAN's least direct gap, at Γ, is forbidden or nearly so: its Kane energy 2|p|²/m is under 0.01 eV. The first transition at that point whose mean Kane energy is 1 eV or more lies 0.11 eV higher.", "Some polarisation reaches 1 per μm at 4.63 eV, and at 4.74 eV all of them do, a spread of 0.11 eV. By axis, it is first reached at 4.63 eV along a, 4.64 eV along b and 4.74 eV along c.", "Up to 12 eV, the mean ε₂, smoothed by 0.1 eV, has peaks of 6.2 at 6.3 eV and 6.0 at 7.6 eV.", "The onsets share the error of HSE06's gap. In our tests on crystals other than halides to which it gave 4 to 6 eV, HSE06 missed 14 measured band gaps by 0.4 eV on average, nearly always too narrow, and 28 edges of absorption by as much, either way."]}, "run_times": {"this_property": ["HSE06 single point with band energies (10 atoms, 32 k-points, bands at 6 k-points): 11 s on 16 vCPUs (Intel Xeon).", "r²SCAN single point with independent-particle optics (10 atoms, 75 k-points, 76 bands, k·p interpolation between the k-points): 20 s on 4 vCPUs (Intel Xeon).", "r²SCAN single point with independent-particle optics (10 atoms, 75 k-points, 1 k-point for the optics, 23 empty bands): 7 s on 4 vCPUs (Intel Xeon).", "Together these used 4.7 vCPU-minutes."]}}